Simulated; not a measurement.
{"formula": "SrLaMnWO6", "space_group": "I-4", "property": "altermagnetism and spin splitting", "method": {"name": "r²SCAN+U (U = 1.7 eV on Mn and 3 eV on W)", "program": "dft", "known_error": "Its classing of a given order agreed with a second analysis for all 137 antiferromagnets in our tests, so it is as sure as the calculated order and structure."}, "notes": ["The values leave out spin–orbit coupling.", "The remaining notes are on the crystal's structure and ground state.", "The gap in r²SCAN+U may be too narrow, but a U on Mo or W can also open a gap in a crystal that is really a metal.", "The magnetic orders were compared without spin–orbit coupling, which is strong on W, and can change which is lowest.", "r²SCAN+U can choose the wrong magnetic order, or give one to a crystal that really has none."], "caution": "The crystal's structure or ground state is in some doubt; see the notes after the results.", "structure": {"cell": {"a": 5.733, "c": 8.002}, "sites": [["Sr", "2a", 0, 0, 0], ["La", "2b", 0, 0, 0.5], ["Mn", "2c", 0, 0.5, 0.25], ["W", "2d", 0, 0.5, 0.75], ["O", "4f", 0, 0.5, 0.5123], ["O", "8g", 0.1792, 0.1978, 0.7379]], "relaxed_in": "r²SCAN+U (U = 1.7 eV on Mn and 3 eV on W)", "starting_structure": "a calculated one from the Materials Project"}, "values": {"is_altermagnet": false, "largest_spin_moment_within_a_sphere_μB": 4.14}, "ground_state": {"method": "r²SCAN+U", "program": "dft", "energy_above_hull_meV_per_atom": 47, "magnetic_order": "antiferromagnetic"}, "notes_on_the_results": {"notes": ["In the calculated order, spins are parallel out to 4.00 Å, and opposed in all of the Mn–W pairs at 4.05 Å and in all of the Mn–Mn pairs at 5.70 Å. The real crystal's pattern can be another.", "It isn't an altermagnet, since a translation takes one spin's atoms to the other's, which makes the two spins' bands the same at every k-point. None of the orders that were searched is one.", "The remaining notes are on the crystal's structure and ground state.", "The lowest calculated mixture of competing phases rests on the fitted energy of W, with which that metal's compounds are usually off by 0.1 eV for each of its atoms, and seldom by over 0.3. Alloys and other metal-rich compounds of W are left out in r²SCAN+U, and one of them might lower the mixture."]}}